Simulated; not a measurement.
{"formula": "FeNiPdPt", "space_group": "I-4m2", "property": "magnetic moments under pressure", "method": {"name": "r²SCAN, from cells of slightly less and more volume with the shape and atoms relaxed, at 0 K", "program": "dft", "known_error": "In our tests of r²SCAN on three strongly magnetic metals, the net moment's fall with pressure was within 12% of the measured one in two of them, but three times too small in YFe₂, and in 29 crystals whose d ln m/d ln V was 1 or more, another meta-GGA found no magnetic order in half, and typically differed by a factor of two in the rest."}, "notes": ["The values leave out spin–orbit coupling.", "The remaining notes are on the crystal's structure and ground state.", "r²SCAN puts the magnetic metals Cr, Fe and Co too low in energy beside many of their compounds, so one that has been made can seem unstable, most of all where that element is among its competing phases.", "r²SCAN can give a metal moments that are too large, or that the real one lacks, and can choose the wrong order."], "caution": "Some of these results are doubtful; see the notes after them.", "structure": {"cell": {"a": 3.858, "c": 7.201}, "sites": [["Fe", "2a", 0, 0, 0], ["Ni", "2b", 0, 0, 0.5], ["Pd", "2c", 0, 0.5, 0.25], ["Pt", "2d", 0, 0.5, 0.75]], "relaxed_in": "r²SCAN", "starting_structure": "a calculated one from the Alexandria database"}, "values": {"log_moment_slope_with_log_volume": 0.47, "hydrostatic_bulk_modulus_GPa": 207}, "ground_state": {"method": "r²SCAN", "program": "dft", "energy_above_hull_meV_per_atom": 37, "magnetic_order": "ferromagnetic"}, "notes_on_the_results": {"notes": ["With 2% less and more volume (steps of 0.02 in ln V), and the shape and atoms relaxed, in the same magnetic order, the pressure changes by +4.34 and −3.93 GPa, which is a bulk modulus of 207 GPa. Each 1% of volume changes a by 0.32% and c by 0.35%.", "The integral of the spin density's size, which is 1.36 μB per atom, changes by −0.98% when squeezed and by +0.92% when stretched, so d ln m/d ln V is 0.47. The net moment changes by −0.043 and +0.039 μB per formula unit.", "Its elastic constants didn't settle whether the structure is mechanically stable, and these results are for it with its symmetry kept."]}, "run_times": {"this_property": ["r²SCAN relaxation in a fixed cell, 5 runs (4 atoms, 3,888 k-points, spin-polarised, 1 step): 19 to 23 s each on 16 vCPUs (AMD EPYC), summing to 1.8 min."]}}